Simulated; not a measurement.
{"formula": "Sc3Zn2Si3", "space_group": "Cmcm", "property": "relaxed structure and formation energy", "method": {"name": "r²SCAN", "program": "dft", "known_error": "On alloys and other crystals with few anions or none in our tests, it missed measured formation enthalpies by 0.05 eV per atom and volumes by 1.5% on average. Its competing phases and elements may have used any of our builds. Put on one zero, their energies agreed within 0.13 meV per atom in nine of ten, but about one magnetic run in fifty ended in another state."}, "notes": ["A learned potential took the relaxation's first steps, and DFT finished it. No distortion of lower symmetry was looked for, except any that an order of spins or orbitals brings, so the crystal may be unstable against one.", "The hull is built from a list of measured and predicted phases of these elements, in the same method. Most of those were relaxed by a learned potential and then loosely by DFT, which in a few left the potential's cell as it was.", "In our tests the cohesive energies of 22 transition metals missed by 0.4 eV per atom on average, and a compound carries its elements' errors in proportion.", "The states at the Fermi level are averaged over about 0.1 eV.", "A label such as Sc1 counts that element's sites, in the structure's order.", "The formation energy is relative to hcp Sc (ferromagnetic in r²SCAN, unlike the real metal; the moments lower that metal by about 40 meV per Sc atom), hcp Zn and diamond Si.", "Our list of phases has no other structure of this formula, so none was compared."], "values": {"formation_energy_eV_per_atom": -0.611, "energy_above_hull_meV_per_atom": 56, "cohesive_energy_eV_per_atom": 4.24, "band_gap_eV": 0.0, "states_at_fermi_level_per_eV_per_atom": 0.49, "unenhanced_sommerfeld_coefficient_mJ_per_K2_per_mol_of_atoms": 1.14, "density_g_per_cm3": 4.29, "volume_Å3_per_atom": 16.93, "magnetic_order": "none", "dimensions_of_bonding": 3, "is_polar": false, "nearest_neighbours_Å": {"Si–Si": 2.41, "Zn–Si": 2.43, "Sc–Si": 2.77}, "neighbours": {"Sc1": "5 Si (2 at 2.80, 1 at 2.86 and 2 at 2.98 Å), 4 Zn at 2.96 Å and 6 Sc (2 at 3.43 and 4 at 3.44 Å)", "Sc2": "6 Si (2 at 2.77, 2 at 2.86 and 2 at 2.93 Å), 4 Zn (2 at 2.93, 1 at 2.96 and 1 at 3.24 Å) and 5 Sc at 3.42 to 3.58 Å [1 more Si at 3.43 Å]", "Zn": "4 Si (2 at 2.43, 1 at 2.47 and 1 at 2.58 Å) and 6 Sc (2 at 2.93, 3 at 2.96 and 1 at 3.24 Å)", "Si1": "2 Zn at 2.47 Å (110° apart) and 7 Sc (4 at 2.77, 1 at 2.86 and 2 at 2.98 Å)", "Si2": "1 Si at 2.41 Å, 3 Zn (2 at 2.43 and 1 at 2.58 Å) and 5 Sc (1 at 2.80, 2 at 2.86 and 2 at 2.93 Å)"}, "shortest_distances_of_other_pairs_Å": {"Zn–Zn": 3.36}, "lowest_mixture_of_other_formulas": [{"formula": "Sc3Zn4Si2", "space_group": "P-62m", "share_of_atoms": 0.562, "formation_energy_eV_per_atom": -0.606, "structure_is_by_analogy": true}, {"formula": "ScSi", "space_group": "Cmcm", "share_of_atoms": 0.375, "formation_energy_eV_per_atom": -0.87, "structure_is_from": "the Materials Project"}, {"formula": "Si", "share_of_atoms": 0.062}], "energy_above_that_mixture_meV_per_atom": 56}, "structure": {"cell": {"a": 3.994, "b": 10.151, "c": 13.366}, "sites": [["Sc", "4c", 0, 0.141, 0.25], ["Sc", "8f", 0, 0.429, 0.1162], ["Zn", "8f", 0, 0.2804, 0.5982], ["Si", "4c", 0, 0.859, 0.25], ["Si", "8f", 0, 0.1051, 0.042]], "relaxed_in": "r²SCAN", "before_relaxation": {"source": "a calculated one from the Alexandria database", "space_group": "Cmcm", "cell": {"a": 4.005, "b": 10.22, "c": 13.405}, "sites": [["Sc", "4c", 0, 0.1422, 0.25], ["Sc", "8f", 0, 0.4306, 0.116], ["Zn", "8f", 0, 0.2784, 0.5982], ["Si", "4c", 0, 0.8625, 0.25], ["Si", "8f", 0, 0.1045, 0.0424]]}}, "notes_on_the_results": {"notes": ["No lower state came from starting with parallel or opposed spins."]}, "run_times": {"relaxation_and_ground_state": ["The learned potential PET-MAD, first guess at the structure, which DFT may not use (16 atoms): 14 s on 4 vCPUs (AMD EPYC).", "r²SCAN single point, 2 runs (16 atoms): 18 s (180 k-points, light settings) and 23 s (40 k-points, spin-polarised) on 4 vCPUs (AMD EPYC).", "r²SCAN single point, 9 runs: from 10 s (16 atoms, 320 k-points) to 17 s (32 atoms, 90 k-points, spin-polarised, light settings) on 16 vCPUs (AMD EPYC), summing to 2.0 min.", "r²SCAN relaxation (16 atoms, 180 k-points, 4 steps): 13 s on 16 vCPUs (AMD EPYC).", "r²SCAN single point with band energies (16 atoms, 160 k-points, bands at 169 k-points): 18 s on 16 vCPUs (AMD EPYC).", "Together these used 44 vCPU-minutes."]}}